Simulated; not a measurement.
{"formula": "MgNi2In", "space_group": "Fm-3m", "property": "electron–phonon coupling and superconductivity", "method": {"name": "Harmonic phonons and their coupling to the electrons by linear response in r²SCAN, without spin–orbit coupling, and then the isotropic Eliashberg equations, with an assumed μ* of 0.13, the conventional value (arXiv:cond-mat/9604124), which we take at the phonons' root mean square energy", "program": "dft", "known_error": "In our tests on 39 superconductors it gave 0.3 to 5.5 times the measured transition temperature, and typically 1.3 times, on 20 its λ was typically 1.5 times the value inferred from experiment, and a few metals that hardly superconduct, or don't, got transitions of up to 12 K."}, "notes": ["The mesh of phonons stands for a supercell 13 Å wide. The electrons' smearing of 0.4 eV, with which the phonons were calculated, can hide a weak charge-density wave. For the sums over the Fermi surface, the phonons and their coupling were interpolated onto a much denser mesh.", "A transition temperature of zero means that none was found down to 0.1 K."], "caution": "Some of these results are doubtful; see the notes after them.", "values": {"electron_phonon_coupling_lambda": 0.24, "lambda_by_the_element_that_moves": {"Mg": 0.02, "Ni": 0.15, "In": 0.07}, "three_lowest_branches_share_of_lambda_percent": 53, "most_strongly_coupled_share_of_the_zone_that_gives_half_of_lambda_percent": 38, "superconducting_temperature_K": 0.0, "superconducting_temperature_at_other_mu_star_K": {"0.10": 0, "0.16": 0}, "superconducting_temperature_anisotropic_K": 0.0, "sommerfeld_coefficient_with_phonon_enhancement_mJ_per_K2_per_mol_of_formula_units": 6.5, "states_of_both_spins_at_fermi_level_per_eV_per_atom": 0.55, "plasma_energy_eV": 6.6, "root_mean_square_fermi_speed_1e6_m_per_s": 0.66, "coupling_weighted_logarithmic_mean_phonon_energy_meV": 13, "coupling_weighted_root_mean_square_phonon_energy_meV": 16, "lambda_times_mean_square_phonon_energy_meV2": 66, "phonon_energy_below_which_half_of_lambda_lies_meV": 14, "highest_phonon_energy_meV": 36}, "structure": {"cell": {"a": 6.118}, "sites": [["Mg", "4a", 0, 0, 0], ["Ni", "8c", 0.25, 0.25, 0.25], ["In", "4b", 0.5, 0.5, 0.5]], "relaxed_in": "r²SCAN", "starting_structure": "a calculated one from the Materials Project"}, "ground_state": {"method": "r²SCAN", "program": "dft", "energy_above_hull_meV_per_atom": 15, "magnetic_order": "none"}, "notes_on_the_results": {"notes": ["With an eighth of the points on the mesh for the Fermi surface, λ comes out 3% higher. The full mesh's density of states is within 3% of the converged one. The phonons' own mesh wasn't refined. The phonons were calculated directly at none of the wavevectors that would double the primitive cell, so an instability there could be missed."]}, "run_times": {"this_property": ["r²SCAN single point (4 atoms, 6×6×6 k-mesh): 3 s on 4 vCPUs (Intel Xeon).", "r²SCAN relaxation, 2 runs (4 atoms, 4 steps): 8 s (9×9×9 k-mesh) and 11 s (15×15×15 k-mesh) on 4 vCPUs (Intel Xeon).", "r²SCAN DFPT electron–phonon coupling with its ground state, Boltzmann resistivity and Eliashberg equations (4 atoms, 9×9×9 k-mesh, 3×3×3 q-mesh, 22×22×22 fine k- and q-mesh): 4.7 min on 16 vCPUs (AMD EPYC).", "Together these used 76 vCPU-minutes."]}}